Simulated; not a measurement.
{"step": "the O vacancy + H₂ → 2 H on its cations", "site": "a vacancy of O", "place": "1.0 Å into the amorphous InGaZn₄O₇ from interface 1, amorphous InGaZn₄O₇ under amorphous Al₂O₃", "stack": "amorphous Al₂O₃ on amorphous InGaZn₄O₇", "series": ["the reactions of one O vacancy (at O248, a vacancy of O) in a stack of amorphous Al₂O₃ on amorphous InGaZn₄O₇, by the reagent", "the step the O vacancy + H₂ → 2 H on its cations, at the O vacancy of amorphous InGaZn₄O₇ in a stack of amorphous Al₂O₃ on amorphous InGaZn₄O₇, by its depth at interface 1, amorphous InGaZn₄O₇ under amorphous Al₂O₃"], "model": "The clean cell has 273 atoms and is 11.0 × 11.0 Å in the plane. It repeats 14 Å of amorphous InGaZn₄O₇ and 11 Å of amorphous Al₂O₃, with no vacuum. The periodic stack has 14 Å of amorphous InGaZn₄O₇ and 11 Å of amorphous Al₂O₃, with two abrupt interfaces and no hydrogen. Both glasses were melted and quenched together, with walls to keep their cations from mixing, on the learned potential NEP89, and then annealed on the learned potential PET-MAD, while a restraint kept the layers from polarising along the normal. This one was chosen from 10 that r²SCAN relaxed, by their energies, gaps, built-in fields and odd coordinations. r²SCAN aged it by keeping whichever of 490 local disturbances lowered it, and relaxed its atoms and its period at a fixed area. The disorder of so small a cell leaves a built-in field of about 0.6 V/nm in the amorphous Al₂O₃, in r²SCAN. It is one model of many possible local structures.", "method": "Plane-wave PAW DFT in our DFT code, with waves that fade out about a cutoff of 510 eV and end at 561, the one k-point (¼, ¼, ¼) and 0.01 eV of Gaussian smearing. A model of springs sketched routes for this step, with its possible partners and the sides from which they meet. PET-MAD and another learned potential followed those, and proposed 3 routes. The meta-GGA r²SCAN took a single point at each one's top, and relaxed the ends of the lowest 2, with all atoms free in a fixed lattice. It ran a climbing-image nudged elastic band of five inner images on 1 of them. That path dipped under an end, so it was run again from the dip. The values in the screened hybrid HSE06, the double range-separated hybrid HISS, r²SCAN+rVV10 and the GGA RPBE are single points on r²SCAN's structures. The periodic images of each stage's fitted dipole are removed by this study's own model of layered dielectrics. Every functional's start, top and end were solved with a search for lower electronic states. This is one step at one site of one model, and another mechanism can be lower. The energies have no vibrations, tunnelling or temperature.", "known_errors": "Against 10 measured activation energies of H₂'s reaction with dangling bonds and of the H's loss, with zero-point terms, HSE06 was 0.35 eV off on average (16% of their size). That missed our marks, but beat predicting no change between like cases. The others' mean misses were: HISS 0.36 eV (17%), r²SCAN 0.39 eV (18%). At the Si and Ge of a channel, its barriers counted from H₂ in the gas were on average 0.33 eV too low (21%), and its energies to free an H atom 0.48 eV too high (18%). Some of the measured barriers count from H₂ dissolved in the oxide, which could move that first error by 0.1 eV (6%) either way. Those are all in Si, SiGe, SiC or SiO₂, and no other material's, passivant's or step's energy was checked. In 162 cases drawn at random, a wider search from another seed found a top over 0.1 eV lower in r²SCAN for 11, by up to 1.05 eV (65% of its barrier). In 124 cases, VASP's r²SCAN barrier on the same structures differed by 0.01 eV on average (0.9%). A site alone was relaxed once from the clean stack's structure, with no search for lower forms. ", "notes": ["The hybrids' values are single points on r²SCAN's path.", "In HSE06, HISS, r²SCAN, r²SCAN+rVV10 and RPBE the start has two electrons in the stack's own bands, or on atoms further from the site. Its energy then may depend on this thin cell, so no barrier or reaction energy uses it.", "In HSE06, HISS, r²SCAN, r²SCAN+rVV10 and RPBE the top has an electron in the stack's own bands, or on atoms further from the site. Its energy then may depend on this thin cell, so no barrier or reaction energy uses it."], "conventions": "The reaction energy is the end's less the start's. Each is this route's own local minimum, with the reactants or the products side by side, and their lowest form can lie well under it. Atoms keep their numbers in the clean stack, but for added ones and the site's own H, which follow those, and z runs across the layers. Each near atom is given in one periodic image, so a bond may cross the cell's edge. An IAO charge is an atom's charge in our DFT code's intrinsic atomic orbitals.", "electrons_in_HSE06": {"gap of amorphous InGaZn₄O₇, eV": 2.47, "start": {"iao_charges": {"H274": 0.03, "H275": -0.01, "Al185": 1.3, "Ga4": 1.13, "Ga5": 0.94}}, "top": {"iao_charges": {"H274": 0.02, "H275": 0.08, "Al185": 1.29, "Ga4": 0.73, "Ga5": 0.94}, "hirshfeld_spins": {"Ga4": 0.41, "O215": 0.11, "Zn34": 0.07}}, "end": {"iao_charges": {"H274": -0.18, "H275": -0.29, "Al185": 1.07, "Ga4": 0.89, "Ga5": 0.96}, "localised orbitals over the valence edge of amorphous InGaZn₄O₇": [{"eV": 0.54, "spin": "both", "filling": 1.0, "largest_shares": {"H275": 0.38, "H274": 0.13, "O197": 0.07}}]}}, "run_times": ["r²SCAN relaxation in our DFT code (273 atoms): 41 s on 16 vCPUs (AMD EPYC).", "r²SCAN single point with a search for lower states in our DFT code, 6 runs (272 to 274 atoms): 156 to 841 s each on 16 vCPUs (AMD EPYC).", "sketches of the reaction's routes from a model of springs: 5 s on 2 vCPUs (AMD EPYC).", "searches for saddles and their ends with a learned potential, and not DFT (274 atoms): 52 s on one shared H100.", "r²SCAN single point in our DFT code, 3 runs (274 atoms): 57 to 93 s each on 16 vCPUs (AMD EPYC, Intel Xeon).", "r²SCAN relaxation of a reaction's end in our DFT code, 7 runs (272 to 274 atoms): 73 to 238 s each on 16 vCPUs (AMD EPYC).", "search of the reaction's routes with the learned potential PET-MAD (274 atoms): 574 s on 16 vCPUs (Intel Xeon).", "r²SCAN elastic band in our DFT code, 2 runs (274 atoms): 2,338 to 2,504 s each on 16 vCPUs (AMD EPYC).", "HSE06 single point with a search for lower states in our DFT code, 4 runs (273 to 274 atoms): 45 to 72 s each on one H200.", "HSE06 single point with a search for lower states in our DFT code, 2 runs (272 to 274 atoms): 40 to 42 s each on one H100.", "HISS single point with a search for lower states in our DFT code, 6 runs (272 to 274 atoms): 55 to 115 s each on one H200.", "RPBE single point with a search for lower states in our DFT code, 6 runs (272 to 274 atoms): 134 to 355 s each on 16 vCPUs (AMD EPYC, Intel Xeon).", "r²SCAN+rVV10 single point with a search for lower states in our DFT code, 6 runs (272 to 274 atoms): 179 to 806 s each on 16 vCPUs (AMD EPYC, Intel Xeon).", "r²SCAN displacements of hydrogen in our DFT code, 3 runs (274 atoms): 415 to 494 s each on 16 vCPUs (AMD EPYC)."]}